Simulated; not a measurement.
{"formula": "CaTa2O6", "space_group": "Pnma", "property": "relaxed structure and formation energy", "method": {"name": "r²SCAN", "program": "dft", "known_error": "On oxides and halides in our tests, it missed measured formation enthalpies by 0.07 eV per atom and volumes by 1% on average. Its competing phases and elements may have used one too. Put on one zero, their energies agreed within 0.13 meV per atom in nine of ten, but about one magnetic run in fifty ended in another state."}, "notes": ["A learned potential took the relaxation's first steps, and DFT finished it. No distortion of lower symmetry was looked for, except any that an order of spins or orbitals brings, so the crystal may be unstable against one.", "The values with spin–orbit coupling rest on a further run, with no atom moved. All the others leave it out.", "The hull is built from a list of measured and predicted phases of these elements, in the same method. Most of those were relaxed by a learned potential and then loosely by DFT, which in a few left the potential's cell as it was.", "In our tests the cohesive energies of 22 transition metals missed by 0.4 eV per atom on average, and a compound carries its elements' errors in proportion.", "A label such as O1 counts that element's sites, in the structure's order.", "The formation energy is relative to fcc Ca, bcc Ta and O₂ molecules.", "In a wide-gap oxide of Ti, V, Nb, Ta, Mo or W, the gap in r²SCAN is typically 0 to 15% below the measured edge of absorption, by our tests."], "values": {"formation_energy_eV_per_atom": -3.29, "energy_above_hull_meV_per_atom": 0, "cohesive_energy_eV_per_atom": 7.18, "band_gap_eV": 4.09, "gap_is_direct": true, "least_direct_gap_eV": 4.09, "density_g_per_cm3": 7.41, "volume_Å3_per_atom": 12.4, "magnetic_order": "none", "formation_energy_with_spin_orbit_eV_per_atom": -3.287, "band_gap_with_spin_orbit_eV": 4.06, "least_direct_gap_with_spin_orbit_eV": 4.06, "dimensions_of_bonding": 3, "is_polar": false, "nearest_neighbours_Å": {"Ta–O": 1.9, "Ca–O": 2.41}, "neighbours": {"Ca": "8 O at 2.41 to 2.54 Å", "Ta": "6 O at 1.90 to 2.13 Å [TaO₆ octahedron, uneven bonds, angles 79 to 101°]", "O1": "2 Ta at 1.98 Å (152° apart) and 1 Ca at 2.46 Å", "O2": "2 Ta at 1.96 Å (138° apart) and 1 Ca at 2.41 Å", "O3": "2 Ta at 1.95 and 2.13 Å (101° apart) and 2 Ca at 2.41 and 2.51 Å", "O4": "2 Ta at 1.90 and 2.01 Å (134° apart) and 1 Ca at 2.54 Å"}, "shortest_distances_of_other_pairs_Å": {"Ta–Ta": 3.16, "Ca–Ta": 3.46, "Ca–Ca": 3.89}, "lowest_mixture_of_other_formulas": [{"formula": "CaTa4O11", "space_group": "P6_322", "share_of_atoms": 0.593, "formation_energy_eV_per_atom": -3.216, "structure_is_from": "the Materials Project"}, {"formula": "Ca2Ta2O7", "space_group": "P2_1", "share_of_atoms": 0.407, "formation_energy_eV_per_atom": -3.328, "structure_is_by_analogy": true}], "energy_above_that_mixture_meV_per_atom": -29}, "measured": ["Measured at an unlisted temperature: a = 11.068 Å, b = 7.505 Å and c = 5.378 Å (Acta Chemica Scandinavica, 1963; COD 9012587). The relaxed volume is 0.1% smaller. In the measured cell, the relaxed fractional coordinates put every atom within 0.12 Å of its measured place.", "Measured on CaTa2O6 (phase not stated): band gap 4.0 eV.", "Measured: volume 12.41 Å³/atom (diffraction)."], "structure": {"cell": {"a": 11.095, "b": 7.505, "c": 5.362}, "sites": [["Ca", "4c", 0.0418, 0.25, 0.0417], ["Ta", "8d", 0.1412, 0.5056, 0.5378], ["O", "4c", 0.1448, 0.25, 0.4479], ["O", "4c", 0.378, 0.25, 0.1629], ["O", "8d", 0.024, 0.5406, 0.2711], ["O", "8d", 0.2123, 0.061, 0.8702]], "relaxed_in": "r²SCAN", "before_relaxation": {"source": "a measured one from the Crystallography Open Database", "space_group": "Pnma", "cell": {"a": 11.068, "b": 7.505, "c": 5.378}, "sites": [["Ca", "4c", 0.042, 0.25, 0.04], ["Ta", "8d", 0.1412, 0.5056, 0.5376], ["O", "4c", 0.146, 0.25, 0.467], ["O", "4c", 0.378, 0.25, 0.162], ["O", "8d", 0.024, 0.535, 0.275], ["O", "8d", 0.213, 0.049, 0.883]]}}, "notes_on_the_results": {"notes": ["Through its 8 O, Ca shares edges with 2 Ca and 6 Ta, and corners with 4 Ta. Through its 6 O, Ta shares edges with 3 Ca and 1 Ta, and corners with 2 Ca and 4 Ta (Ta–O–Ta 134 to 152°).", "Another structure of this formula, one built by analogy with a form of CaV₂O₆, in space group C2/m, lies 46 meV per atom above the crystal.", "The relaxed crystal is itself among the listed phases, one from the Materials Project, and the Materials Project or the COD lists a sample in its space group.", "No moments survive from a start with parallel spins.", "The band gap is direct, at Γ. The valence bands are as high at a point near k = (0, 0.25, 0), to within 0.01 eV. Here k is in the reciprocal axes of the conventional cell."]}, "run_times": {"relaxation_and_ground_state": ["The learned potential PET-MAD, first guess at the structure, which DFT may not use (36 atoms): 13 s on 4 vCPUs (AMD EPYC).", "r²SCAN single point, 2 runs (36 atoms): 17 s (18 k-points) and 33 s (24 k-points, spin-polarised) on 4 vCPUs (AMD EPYC).", "r²SCAN single point (36 atoms, 96 k-points): 14 s on 16 vCPUs (AMD EPYC).", "r²SCAN relaxation (36 atoms, 24 k-points, 5 steps): 16 s on 16 vCPUs (AMD EPYC).", "r²SCAN single point with band energies, 2 runs (36 atoms, 24 k-points): 6 s (bands at 11 k-points) and 29 s (bands at 57 k-points) on 16 vCPUs (AMD EPYC).", "r²SCAN+SOC single point with band energies (36 atoms, 18 k-points, bands at 14 k-points): 28 s on 16 vCPUs (AMD EPYC).", "Together these used 29 vCPU-minutes."]}}